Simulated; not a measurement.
{"material": "amorphous Zr₅₉Hf₄₁ oxynitride with 5% N", "family": "amorphous high-κ oxides", "design": {"base": "Zr", "second": "Hf", "second_percent": 41, "third": null, "third_percent": 0, "fourth": null, "fourth_percent": 0, "nitrogen": 5}, "nominal_atomic_percent": {"Hf": 13.89, "N": 3.31, "O": 62.81, "Zr": 19.99}, "method": "One cell of this glass, which learned potentials quenched from the melt and DFT then relaxed. One cell's values scatter about the glass's. Springs kept the hot anions from pairing. So fast a quench leaves more disorder than a real glass has, and the composition may really crystallise or unmix. VASP then calculated the cells in r²SCAN+rVV10 at one k-point, without spin. A cell counts as relaxed if no force is over 0.15 eV/Å. A learned potential proposes how the ions follow a strain or a field, and directions in which it slides are pinned. That can leave one cell's modulus a fifth too high. The moduli are Voigt's averages, an upper bound. Neighbours are counted within 1.32 times the cation's usual distance to its three nearest anions, and their means are over the cations. The mean bond length averages each kind of bond's median. The formation energy is from the elements' crystals and molecules, whose runs had their own cutoff and k-meshes, with no correction. The electrons' responses are plain r²SCAN's. The spectrum is of independent electrons on a finer mesh, with the empty bands raised by HSE06's shift. Tauc's line is fitted where α is 30,000 to 200,000 per cm, and no gap is given where it ends well below the cells' lowest transitions. The index is at 633 nm, from ε∞ in a finite field, with that spectrum's dispersion.", "check_against_measurements": {"summary": "Against measurements on dense films and bulk glasses of oxides and oxynitrides, this method's mean error, and its root-mean-square error in a change, were: density 1% low and 5% (45 cases); Young's modulus 18% low and 21% (29 cases); index 1% high and 3% (34 cases); dielectric constant κ 3% low and 37% (76 cases); Tauc gap 13% low and 23% (31 cases, and 1 with no value). Over amorphous materials of all sorts, they were 1% high and 2% for 50 bond lengths, and 1% high and 13% for 53 coordination numbers. No formation energy or thermal conductivity was compared.", "properties": {"density": {"bar": "met", "least_change_taken_as_resolved": "12%"}, "Young's modulus": {"bar": "missed, with an error in a change of 21% (23% among films), against a bar of 11% and 64% for predicting no change", "least_change_taken_as_resolved": "26%"}, "refractive index": {"bar": "missed, with an error in a change of 4.1% among films, against a bar of 3.5% and 19% for predicting no change", "least_change_taken_as_resolved": "7%"}, "dielectric constant κ": {"bar": "missed, with an error in a change of 37% (45% among films), against a bar of 15% and 90% for predicting no change", "least_change_taken_as_resolved": "57%"}, "Tauc gap": {"bar": "missed, with an error in a change of 23%, against a bar of 9% and 39% for predicting no change", "least_change_taken_as_resolved": "26%"}, "mean bond length": {"bar": "missed, with an error in a change of 2.7% among films, against a bar of 2% and 22% for predicting no change", "least_change_taken_as_resolved": "4%"}, "mean coordination number": {"bar": "missed, with an error in a change of 13% (15% among films), against a bar of 10% and 69% for predicting no change", "least_change_taken_as_resolved": "17%"}}}, "known_limit": "In the comparison with measurements, five of nine films with much La or Zr had a calculated κ of 1.6 to 1.8 times the measured one, though two of LaLuO₃ had a third too little. So a rise in κ that comes from adding either may not be real.", "atoms_in_the_cell": {"Hf": 14, "N": 4, "O": 62, "Zr": 20}, "density_g_per_cm3": 7.187, "youngs_modulus_gpa": 173.118, "mean_coordination": 6.441, "mean_bond_length_angstrom": 2.126, "formation_energy_ev_per_atom": -3.556, "static_dielectric_constant": 22.096, "refractive_index": 2.211, "tauc_gap_ev": 4.233, "bulk_modulus_gpa": 159.123, "shear_modulus_gpa": 65.641, "electronic_dielectric_constant": 4.703, "hse06_gap_between_levels_at_gamma_ev": 4.327, "failures": [], "structure_from_the_learned_potential": {"cubic_cell_side_angstrom": 10.754, "positions_angstrom": {"Hf": [[4.688, 9.962, 7.696], [4.289, 5.627, 8.476], [5.499, 3.799, 3.902], [7.429, 1.893, 1.896], [8.133, 9.31, 7.23], [3.98, 7.882, 0.0], [3.601, 4.81, 0.66], [9.68, 9.694, 1.293], [2.391, 0.854, 6.074], [7.327, 3.785, 6.672], [1.666, 1.643, 0.25], [3.313, 6.19, 3.312], [1.874, 7.75, 6.358], [1.008, 6.587, 0.427]], "N": [[1.938, 5.384, 1.833], [2.43, 1.456, 2.241], [2.872, 6.182, 10.036], [10.734, 7.136, 5.738]], "O": [[4.443, 0.306, 5.667], [2.62, 2.615, 5.041], [3.414, 9.096, 9.174], [3.345, 1.04, 7.86], [3.022, 6.266, 6.988], [3.657, 3.768, 7.79], [8.677, 0.703, 0.721], [5.535, 1.856, 3.142], [5.72, 8.864, 0.354], [6.947, 4.938, 4.886], [5.891, 2.737, 5.593], [0.547, 3.043, 1.233], [0.786, 10.562, 0.598], [9.363, 10.008, 5.576], [7.215, 6.994, 1.458], [0.418, 1.373, 6.311], [8.21, 9.042, 0.062], [0.175, 5.507, 9.499], [8.046, 1.402, 3.759], [10.09, 5.531, 1.108], [3.532, 0.759, 10.641], [6.304, 2.931, 8.241], [3.859, 4.009, 2.656], [6.413, 0.039, 1.555], [7.781, 7.873, 5.635], [2.649, 7.778, 4.378], [5.532, 0.5, 9.013], [0.412, 2.375, 9.478], [3.874, 9.776, 2.482], [0.146, 8.598, 2.777], [5.124, 4.391, 9.996], [8.834, 3.215, 8.882], [10.581, 3.198, 4.052], [4.402, 6.535, 1.579], [7.901, 5.495, 10.216], [8.986, 5.064, 6.606], [6.64, 10.48, 6.664], [6.02, 9.928, 4.01], [6.123, 2.093, 0.209], [6.62, 9.041, 8.663], [10.618, 8.278, 10.706], [5.269, 7.52, 3.784], [5.379, 6.957, 9.488], [8.571, 2.123, 6.292], [6.044, 5.538, 7.276], [8.354, 9.045, 2.794], [4.297, 5.235, 4.884], [2.214, 8.352, 0.893], [2.958, 3.144, 10.449], [0.736, 4.643, 6.773], [8.579, 0.123, 8.577], [2.144, 10.415, 4.435], [8.697, 7.571, 8.332], [8.499, 3.385, 0.831], [9.184, 6.168, 3.649], [0.899, 7.824, 8.166], [6.842, 3.993, 2.415], [10.545, 0.32, 3.015], [0.526, 10.718, 8.567], [1.684, 5.103, 4.365], [4.96, 8.309, 6.35], [2.71, 9.526, 6.657]], "Zr": [[9.893, 1.222, 4.646], [8.288, 5.429, 1.92], [1.303, 9.3, 9.564], [7.04, 10.615, 10.212], [10.363, 5.083, 5.013], [10.154, 3.877, 10.452], [1.68, 10.025, 2.543], [6.118, 6.722, 5.584], [9.533, 8.232, 4.36], [10.193, 6.33, 7.802], [4.389, 2.24, 9.13], [6.464, 0.845, 5.06], [6.398, 8.755, 2.326], [2.594, 4.333, 6.141], [1.683, 3.382, 2.943], [9.943, 1.509, 8.037], [4.358, 0.847, 1.725], [7.259, 7.435, 9.993], [7.069, 3.674, 9.961], [4.134, 9.279, 4.633]]}}, "structure_relaxed_by_dft": {"cubic_cell_side_angstrom": 10.746, "positions_angstrom": {"Hf": [[4.69, 9.96, 7.691], [4.287, 5.632, 8.468], [5.487, 3.785, 3.917], [7.409, 1.888, 1.902], [8.124, 9.284, 7.226], [3.981, 7.881, 0.004], [3.611, 4.803, 0.664], [9.676, 9.693, 1.29], [2.395, 0.853, 6.071], [7.326, 3.783, 6.682], [1.638, 1.635, 0.218], [3.309, 6.193, 3.31], [1.882, 7.757, 6.347], [1.006, 6.579, 0.426]], "N": [[1.935, 5.371, 1.83], [2.424, 1.46, 2.225], [2.866, 6.179, 10.029], [10.722, 7.14, 5.741]], "O": [[4.454, 0.306, 5.671], [2.64, 2.61, 5.049], [3.422, 9.082, 9.159], [3.354, 1.042, 7.845], [3.034, 6.278, 6.978], [3.653, 3.776, 7.786], [8.665, 0.703, 0.722], [5.528, 1.848, 3.155], [5.725, 8.865, 0.34], [6.949, 4.926, 4.881], [5.897, 2.736, 5.604], [0.526, 3.031, 1.221], [0.791, 10.544, 0.607], [9.348, 9.999, 5.583], [7.21, 6.988, 1.462], [0.419, 1.364, 6.301], [8.209, 9.026, 0.072], [0.172, 5.502, 9.495], [8.042, 1.404, 3.755], [10.079, 5.514, 1.114], [3.493, 0.737, 10.619], [6.289, 2.925, 8.244], [3.855, 4.019, 2.656], [6.404, 0.041, 1.552], [7.765, 7.865, 5.636], [2.633, 7.787, 4.367], [5.532, 0.502, 9.015], [0.403, 2.405, 9.452], [3.889, 9.767, 2.455], [0.149, 8.586, 2.772], [5.113, 4.398, 9.985], [8.806, 3.225, 8.861], [10.574, 3.198, 4.044], [4.405, 6.539, 1.577], [7.907, 5.473, 10.225], [8.987, 5.056, 6.591], [6.639, 10.467, 6.672], [6.035, 9.916, 4.013], [6.064, 2.113, 0.245], [6.619, 9.025, 8.656], [10.604, 8.27, 10.689], [5.25, 7.514, 3.781], [5.378, 6.947, 9.496], [8.563, 2.111, 6.288], [6.054, 5.531, 7.276], [8.344, 9.052, 2.786], [4.305, 5.243, 4.887], [2.209, 8.341, 0.889], [2.964, 3.13, 10.457], [0.743, 4.651, 6.766], [8.585, 0.107, 8.57], [2.191, 10.426, 4.419], [8.687, 7.557, 8.334], [8.48, 3.361, 0.838], [9.179, 6.179, 3.65], [0.906, 7.814, 8.157], [6.823, 3.985, 2.422], [10.535, 0.305, 3.018], [0.566, 10.746, 8.588], [1.692, 5.109, 4.358], [4.954, 8.306, 6.35], [2.707, 9.532, 6.647]], "Zr": [[9.885, 1.228, 4.641], [8.275, 5.416, 1.929], [1.316, 9.285, 9.555], [7.043, 10.59, 10.199], [10.358, 5.091, 5.004], [10.125, 3.881, 10.442], [1.69, 9.995, 2.539], [6.104, 6.71, 5.573], [9.52, 8.234, 4.352], [10.189, 6.322, 7.796], [4.381, 2.24, 9.125], [6.466, 0.841, 5.068], [6.387, 8.758, 2.317], [2.603, 4.338, 6.129], [1.663, 3.372, 2.921], [9.935, 1.509, 8.026], [4.352, 0.873, 1.697], [7.261, 7.425, 9.986], [7.049, 3.668, 9.967], [4.143, 9.283, 4.622]]}}, "run_times": ["melt and quench on the learned potential PET-MAD-S 1.6 (with VASP's single points, to correct its pressure), 6 runs (95 to 101 atoms): 6,926 to 11,634 s each on 4 vCPUs (AMD EPYC).", "r²SCAN+rVV10 relaxation in VASP, 6 runs (95 to 101 atoms): 214 to 540 s each on 16 vCPUs (AMD EPYC, Intel Xeon).", "r²SCAN response to a field in VASP, 4 runs (95 to 100 atoms): 1,597 to 1,911 s each on 16 vCPUs (AMD EPYC, Intel Xeon).", "r²SCAN+rVV10 force constants in VASP, 4 runs (95 to 100 atoms): 559 to 881 s each on 16 vCPUs (Intel Xeon).", "r²SCAN+rVV10 elastic constants in VASP, 6 runs (95 to 101 atoms): 802 to 1,366 s each on 16 vCPUs (AMD EPYC, Intel Xeon).", "HSE06 levels in VASP, 4 runs (95 to 100 atoms): 126 to 337 s each on 16 vCPUs (AMD EPYC, Intel Xeon).", "r²SCAN optical spectrum in VASP, 4 runs (95 to 100 atoms): 350 to 1,339 s each on 16 vCPUs (AMD EPYC)."]}